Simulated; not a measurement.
{"formula": "CsBiZn2Br8", "space_group": "R-3", "property": "spin–orbit splittings at the band edges", "method": {"name": "r²SCAN with spin–orbit coupling", "program": "dft", "known_error": "In our tests on 11 semiconductors with no atom heavier than tellurium, r²SCAN's split-off energies were typically 5% under the measured ones (in Carrier and Wei, arXiv:cond-mat/0403409), while its gaps are usually too narrow, and its spin splittings have had only one test against measurement (Sakano et al., arXiv:1205.3005)."}, "notes": ["The bands, and so the gap, were made self-consistent with spin–orbit coupling, with no atom moved.", "The crystal has an inversion, which with time reversal keeps every level twofold, so no band's spins are split.", "Coordinates of k are in the reciprocal axes of the conventional cell.", "The remaining notes are on the crystal's structure and ground state.", "Without spin–orbit coupling, the gap in r²SCAN+rVV10 of a compound of Pb, Bi or Po can be far wider than the real one, as it is in PbTe and Bi₂Te₃.", "With spin–orbit coupling a gap in r²SCAN+rVV10 is usually too narrow, so it needn't be nearer the real one than the gap without."], "values": {"r²SCAN_gap_without_the_coupling_eV": 3.02, "r²SCAN_gap_with_the_coupling_eV": 2.05, "valence_top_at": "zone-boundary point k = (0, 0, 1.5)", "conduction_bottom_at": "zone-boundary point k = (0, 0, 1.5)", "valence_spin_splitting_meV": 0, "valence_spin_splitting_coefficient_α_eV_Å": 0, "conduction_spin_splitting_meV": 0, "conduction_spin_splitting_coefficient_α_eV_Å": 0}, "structure": {"cell": {"a": 6.765, "c": 29.25}, "sites": [["Cs", "3a", 0, 0, 0], ["Bi", "3b", 0, 0, 0.5], ["Zn", "6c", 0, 0, 0.2525], ["Br", "6c", 0, 0, 0.3319], ["Br", "18f", 0.0064, 0.3189, 0.8897]], "relaxed_in": "r²SCAN+rVV10", "starting_structure": "a calculated one from the Alexandria database"}, "ground_state": {"method": "r²SCAN+rVV10", "program": "dft", "energy_above_hull_meV_per_atom": 27, "magnetic_order": "none"}, "notes_on_the_results": {"notes": ["Without the coupling, the conduction edge at the zone-boundary point k = (0, 0, 1.5) has three levels within 336 meV. With it, the second pair of levels there lies 1.42 eV higher than the first, and the third 1.78 eV higher. The closest fit to one threefold level has a split-off energy of 1.58 eV. That doesn't count as a value, since levels so far apart may be unrelated, and fit by chance.", "Without the coupling, the valence edge isn't a threefold level that lies clear of the other bands, so it gets no split-off energy."]}, "run_times": {"this_property": ["r²SCAN single point, 2 runs (12 atoms): 8 s (32 k-points) and 11 s (108 k-points) on 4 vCPUs (Intel Xeon).", "r²SCAN single point with band energies (12 atoms, 32 k-points, bands at 52 k-points): 11 s on 16 vCPUs (Intel Xeon).", "r²SCAN single point with band energies, 2 runs (12 atoms, 32 k-points): 11 s (bands at 15 k-points) and 12 s (bands at 18 k-points) on 4 vCPUs (Intel Xeon).", "r²SCAN+SOC single point with band energies (12 atoms, 32 k-points, with a search for the band edges over many further k-points): 17 s on 16 vCPUs (Intel Xeon).", "Together these used 10 vCPU-minutes."]}}